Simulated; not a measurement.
{"formula": "Mg3NiO4", "space_group": "Cmmm", "property": "lattice thermal conductivity", "of": {"temperature_K": 600}, "method": {"name": "the phonons' Boltzmann equation with three-phonon, four-phonon and isotope scattering but none by spins, and wave-like tunnelling between branches, on forces from r²SCAN+U", "program": "The DFT code, phono3py 4.13 and FourPhonon 1.3, with our own scripts for the force constants", "known_error": "In our test of r²SCAN near 300 K on 44 crystals that are bonded in three dimensions, it lay typically 13% above single crystals' measured values and 50% above polycrystals', and one in ten was off by a factor of 2. None of those was a metal or a magnet, or held hydrogen."}, "notes": ["The crystal is taken as perfectly ordered, and any mixing of its elements on one kind of site, as in a solid solution, would usually lower the conductivity, and greatly if their masses differ widely.", "The conductivity is a mean over directions, for the perfect lattice as it is at 0 K, whether or not that survives to this temperature.", "The force constants were fitted to the forces in 68 randomly displaced supercells, with Born charges found by perturbation theory with PBEsol+U, on the crystal as relaxed in that, with a U of 6.2 eV on Ni.", "The forces are those of the antiferromagnetic state that was calculated, at 0 K. Heat that the spins carry is left out, and so is their scattering of phonons. That scattering would lower the lattice's part, above all where the spins are disordered. In our test at 300 K, MnF₂, MnO and MnTe, and NiO and Fe₂O₃ with a U, came out at 0.7 to 1.4 times their measured conductivities, but Cr₂O₃ at 3.4 times.", "The strongest bonds set the cubic forces' share, which says little of a loosely held atom.", "The carriers' medians are weighted by the heat that each mode carries, and that of the free path needn't be the product of the other two. These medians follow whichever modes still carry the heat, so more scattering can raise them.", "Branches are counted from the lowest at each wavevector.", "The phonons' mesh has 1,530 wavevectors, and a listed mode's share of the heat is that of all its equivalent wavevectors together. The modes nearest Γ also stand for the longer waves that the mesh misses, so their shares, and those of the lowest frequencies, depend on the mesh.", "Tunnelling between branches is in the conductivity, and is left out of the shares of the heat and of the medians.", "The grains' walls are taken to scatter every phonon. The values by axis within one grain have the bulk crystal's tunnelling.", "An element's sites are numbered in the order in which the structure lists them.", "The heat capacity and the diffusivity too are the vibrations' alone.", "Wavevectors q are in the reciprocal axes of the conventional cell.", "The remaining notes are on the crystal's structure and ground state.", "In our tests on oxides of divalent Mn or Ni, the gap in r²SCAN with a U was mostly too narrow, by up to 1.8 eV.", "r²SCAN+U can choose the wrong magnetic order, or give one to a crystal that really has none."], "values": {"conductivity_W_per_m_K": 15, "conductivity_by_axis_W_per_m_K": {"a": 15, "b": 13, "c": 16}, "isotopically_pure_conductivity_W_per_m_K": 15, "conductivity_in_100_nm_grains_W_per_m_K": 9.0, "conductivity_by_axis_within_one_100_nm_grain_W_per_m_K": {"a": 8.8, "b": 8.0, "c": 10}, "frequency_below_which_heat_is_carried_in_100_nm_grains_cm-1": {"50%": 191, "90%": 419}, "percent_of_heat_by_the_lowest_three_branches_in_100_nm_grains": 53, "lattice_thermal_diffusivity_mm2_per_s": 3.5, "isochoric_heat_capacity_MJ_per_m3_K": 4.16, "heat_carriers": {"median_free_path_nm": 38, "median_speed_km_per_s": 5.1, "median_lifetime_ps": 6.2, "percent_of_heat_capacity_that_carries_half_the_heat": 0.44}, "frequency_below_which_heat_is_carried_cm-1": {"50%": 106, "90%": 366}, "percent_of_heat_by_frequency_cm-1": {"0 to 50": 19, "50 to 100": 28, "100 to 150": 16, "150 to 200": 7, "200 to 250": 3, "250 to 300": 7, "300 to 350": 8, "350 to 400": 4, "400 to 450": 3, "over 450": 4}, "percent_of_heat_by_branch": {"1": 16, "2": 42, "3": 13, "4": 2, "5": 2, "6": 3, "7 to 24": 22}, "modes_that_carry_the_most_heat": [{"branch": 2, "at": "q = (0, 0, 1/17)", "equivalent_wavevectors": 2, "frequency_cm-1": 37, "speed_km_per_s": 5.5, "lifetime_ps": 210, "percent_of_heat": 5.8}, {"branch": 2, "at": "q = (1/9, 0, 0)", "equivalent_wavevectors": 2, "frequency_cm-1": 35, "speed_km_per_s": 5.6, "lifetime_ps": 190, "percent_of_heat": 5.0}, {"branch": 2, "at": "q = (0, 1/5, 0)", "equivalent_wavevectors": 2, "frequency_cm-1": 44, "speed_km_per_s": 5.5, "lifetime_ps": 120, "percent_of_heat": 4.3}, {"branch": 2, "at": "q = (1/9, 1/5, 1/17)", "equivalent_wavevectors": 8, "frequency_cm-1": 67, "speed_km_per_s": 5.5, "lifetime_ps": 42, "percent_of_heat": 3.8}, {"branch": 1, "at": "q = (1/9, 0, 1/17)", "equivalent_wavevectors": 4, "frequency_cm-1": 50, "speed_km_per_s": 5.4, "lifetime_ps": 79, "percent_of_heat": 3.7}, {"branch": 2, "at": "q = (1/9, 0, 1/17)", "equivalent_wavevectors": 4, "frequency_cm-1": 50, "speed_km_per_s": 5.4, "lifetime_ps": 79, "percent_of_heat": 3.7}, {"branch": 1, "at": "q = (0, 1/5, 0)", "equivalent_wavevectors": 2, "frequency_cm-1": 44, "speed_km_per_s": 5.5, "lifetime_ps": 110, "percent_of_heat": 3.7}, {"branch": 3, "at": "q = (0, 0, 1/17)", "equivalent_wavevectors": 2, "frequency_cm-1": 59, "speed_km_per_s": 8.7, "lifetime_ps": 20, "percent_of_heat": 1.4}], "heat_capacity_weighted_anharmonic_linewidth_percent_of_frequency": 2.3, "cubic_forces_at_classical_thermal_displacements_percent_of_harmonic": 19, "four_phonon_percent_of_heat_carrying_phonons_scattering": 14, "tunnelling_percent_of_conductivity": 6}, "structure": {"cell": {"a": 5.927, "b": 8.39, "c": 2.973}, "sites": [["Mg", "2a", 0, 0, 0], ["Mg", "4f", 0.25, 0.25, 0.5], ["Ni", "2b", 0.5, 0, 0], ["O", "4h", 0.2478, 0, 0.5], ["O", "4i", 0, 0.2484, 0]], "relaxed_in": "r²SCAN+U (U = 2.4 eV on Ni)", "starting_structure": "a calculated one from the Open Quantum Materials Database"}, "ground_state": {"method": "r²SCAN+U", "program": "dft", "energy_above_hull_meV_per_atom": 8, "magnetic_order": "antiferromagnetic"}, "notes_on_the_results": {"notes": ["The conductivity would be 19% higher without four-phonon scattering, and unchanged in the relaxation-time approximation.", "Our own correction for the longest sound waves, which phono3py's mesh samples poorly, gives 14% of the conductivity.", "Tunnelling isn't calculated again for the mean values without four-phonon scattering, with one isotope of each element and in grains, but is held at 0.87 W/(m K).", "By the fitted force constants, the lowest optical mode at Γ is 218 cm⁻¹, moving the atoms mostly along c, with 64% of its kinetic energy on Ni and 28% on Mg (20% on Mg2); and the lowest mode of the waves that double the cell, at q = (1/2, 1/2, 0), is 151 cm⁻¹, moving the atoms mostly along c, with 74% of its kinetic energy on Ni, 15% on O and 11% on Mg (11% on Mg2).", "A separate calculation of its harmonic spectrum, by frozen waves, found no imaginary mode at its own wavevectors.", "The remaining notes are on the crystal's structure and ground state.", "The crystal lies 8 meV per atom above another structure of this formula, one from the Materials Project in space group Pm-3m."]}, "run_times": {"this_property": ["Drawing of randomly displaced supercells: 2 s on 4 vCPUs (AMD EPYC).", "r²SCAN+U single point, 72 runs (spin-polarised): from 11 s (64 atoms, 4 k-points) to 48 s (80 atoms, 12 k-points) on 16 vCPUs (AMD EPYC), summing to 27 min.", "PBEsol+U single point, 2 runs (16 atoms, spin-polarised): 10 s (60 k-points) and 21 s (270 k-points) on 4 vCPUs (AMD EPYC).", "PBEsol+U relaxation (16 atoms, 60 k-points, spin-polarised, 5 steps): 14 s on 4 vCPUs (AMD EPYC).", "PBEsol+U single point with band energies (16 atoms, 270 k-points, bands at 96 k-points, spin-polarised): 13 s on 16 vCPUs (AMD EPYC).", "PBEsol+U single point with band energies (16 atoms, 270 k-points, bands at 16 k-points, spin-polarised): 17 s on 4 vCPUs (AMD EPYC).", "PBEsol+U DFPT permittivity and Born charges with their ground state (16 atoms, 60 k-points, 240-point k-mesh for the field's response in a reduced basis, spin-polarised): 1.9 min on 16 vCPUs (AMD EPYC).", "phono3py and FourPhonon, phonon Boltzmann transport with three-phonon scattering and randomly sampled four-phonon processes, after a fit of force constants to given forces (8 atoms, 1,530 three-phonon q-points): 4.0 min on 16 vCPUs (AMD EPYC).", "Together these used 8.9 vCPU-hours."]}}